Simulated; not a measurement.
{"formula": "CaNpTiO6", "space_group": "P-31c", "property": "relaxed structure and formation energy", "method": {"name": "r²SCAN+U (U = 1 eV on Np and 1.4 eV on Ti)", "program": "dft", "known_error": "On 18 oxides and halides of Np and Pu in our tests, each left out of the fit of its elements' energies, it missed measured formation enthalpies by 0.04 eV per atom on average, but, partly against estimated enthalpies, it put some halides 0.05 to 0.27 too low."}, "notes": ["A learned potential took the relaxation's first steps, and DFT finished it. No distortion of lower symmetry was looked for, except any that an order of spins or orbitals brings, so the crystal may be unstable against one.", "The values with spin–orbit coupling rest on a further run, with no atom moved and the spins started along c. All the others leave it out.", "The hull is built from a list of measured and predicted phases of these elements, in the same method. Most of those were relaxed by a learned potential and then loosely by DFT, which in a few left the potential's cell as it was.", "The energies of the metals with a U, and of O₂, F₂ and Cl₂, each have a shift that is fitted to measured formation enthalpies.", "The formation energy is relative to fcc Ca, Np's fitted energy, Ti's fitted energy and O₂'s fitted energy.", "Our list of phases has no other structure of this formula, so none was compared.", "The moments on neptunium are the spins alone, without the orbital moment, which opposes the spin and is usually as large or larger. The real moments on neptunium, and their order, may be quite different, or they may vanish.", "Neptunium has no stable isotope, so this crystal is radioactive.", "The formation energy isn't corrected for spin–orbit coupling.", "In our tests on NpO₂ and PuO₂, the gap in r²SCAN+U was 0.9 to 1.4 eV too narrow (against the measured gaps in McCleskey et al., J. Appl. Phys. 113, 013515, 2013).", "With spin–orbit coupling a gap in r²SCAN+U is usually too narrow, so it needn't be nearer the real one than the gap without.", "r²SCAN+U can choose the wrong magnetic order, or give one to a crystal that really has none."], "caution": "Some of these results are doubtful; see the notes after them.", "structure": {"cell": {"a": 5.382, "c": 9.768}, "sites": [["Ca", "2b", 0, 0, 0], ["Np", "2c", "1/3", "2/3", 0.25], ["Ti", "2d", "2/3", "1/3", 0.25], ["O", "12i", 0.0123, 0.3709, 0.6418]], "relaxed_in": "r²SCAN+U (U = 1 eV on Np and 1.4 eV on Ti)", "before_relaxation": {"source": "a calculated one from the Alexandria database", "space_group": "P-31c", "cell": {"a": 5.412, "c": 9.931}, "sites": [["Ca", "2b", 0, 0, 0], ["Np", "2c", "1/3", "2/3", 0.25], ["Ti", "2d", "2/3", "1/3", 0.25], ["O", "12i", 0.0116, 0.3708, 0.6425]]}}, "values": {"formation_energy_eV_per_atom": -3.191, "energy_above_hull_meV_per_atom": 38, "band_gap_eV": 2.49, "gap_is_direct": false, "least_direct_gap_eV": 2.58, "density_g_per_cm3": 5.71, "volume_Å3_per_atom": 13.61, "magnetic_order": "ferromagnetic", "kind_of_order_is_decided_in_this_method": false, "net_moment_μB_per_formula_unit": 1.0, "band_gap_with_spin_orbit_eV": 2.32, "dimensions_of_bonding": 3, "is_polar": false, "nearest_neighbours_Å": {"Ti–O": 1.97, "Np–O": 2.06, "Ca–O": 2.4}, "neighbours": {"Ca": "6 O at 2.40 Å [CaO₆ octahedron]", "Np": "6 O at 2.06 Å [NpO₆ octahedron, angles 77 to 96°]", "Ti": "6 O at 1.97 Å [TiO₆ octahedron, angles 81 to 94°]", "O": "1 Ti at 1.97 Å, 1 Np at 2.06 Å and 1 Ca at 2.40 Å"}, "shortest_distances_of_other_pairs_Å": {"Np–Ti": 3.11, "Ca–Np": 3.95, "Ca–Ti": 3.95}, "lowest_mixture_of_other_formulas": [{"formula": "CaNpO4", "space_group": "P2_1/c", "share_of_atoms": 0.667, "formation_energy_eV_per_atom": -3.193, "structure_is_from": "Alexandria"}, {"formula": "TiO2", "space_group": "I4_1/amd", "share_of_atoms": 0.333, "formation_energy_eV_per_atom": -3.301, "structure_is_from": "the Materials Project"}], "energy_above_that_mixture_meV_per_atom": 38}, "notes_on_the_results": {"notes": ["The lowest orders that were compared lie within 1 meV per magnetic atom of each other, so in this method the crystal would order only below about 10 K, if at all, unless other pairs of spins couple more strongly.", "Through its 6 O, Ca shares corners with 6 Np and 6 Ti. Through its 6 O, Np shares edges with 3 Ti, and corners with 6 Ca. Through its 6 O, Ti shares edges with 3 Np, and corners with 6 Ca.", "The TiO₂ in the mixture lies 8 meV per atom below its usual form, which is in space group P4_2/mnm (COD 9001681).", "The magnetic order is undecided, since the lowest states are too close to rank with confidence.", "The gap depends on the order: in r²SCAN+U and on the same k-points, another state, with opposed spins and no net moment, has a gap that is 0.10 eV wider.", "Occupations of the f and d shells' natural orbitals, out of 1 for each spin, with U = 1 eV on Np and 1.4 eV on Ti: Np, majority 1.00, 0.39, 0.35 × 2, 0.13 × 3 and minority 0.29, 0.25 × 2, 0.12 × 3, 0.01; Ti, 0.30 × 2, 0.17 × 2, 0.15 in both spins. These 5f orbitals are found without spin–orbit coupling, which would mix them, so the real states are combinations of them.", "The electrons with a U may settle in several states, and this is the lowest that a search found in this cell.", "The band gap is indirect, from Γ to a point near k = (0.21, 0.17, 0.2). Both edges of the gap belong to the majority spin. The least direct gap within one spin lies at a point near k = (0.25, 0.04, 0). Here k is in the reciprocal axes of the conventional cell."]}, "run_times": {"relaxation_and_ground_state": ["The learned potential PET-OMat, first guess at the structure, which DFT may not use (18 atoms): 8 s on 4 vCPUs (AMD EPYC).", "r²SCAN+U single point, 9 runs (18 atoms): from 14 s (48 k-points, light settings) to 45 s (96 k-points, spin-polarised, light settings) on 4 vCPUs (Intel Xeon), summing to 5.2 min.", "r²SCAN+U single point, 7 runs (spin-polarised): from 30 s (18 atoms, 196 k-points) to 79 s (36 atoms, 48 k-points, light settings) on 16 vCPUs (Intel Xeon), summing to 4.7 min.", "r²SCAN+U search for the lowest filling of the orbitals, 2 runs (18 atoms, 12 k-points, spin-polarised, light settings): 17 s to 3.0 min each on 4 vCPUs (Intel Xeon).", "r²SCAN+U relaxation (18 atoms, 48 k-points, spin-polarised, 5 steps): 42 s on 16 vCPUs (Intel Xeon).", "r²SCAN+U single point with band energies, 2 runs (18 atoms, 196 k-points, spin-polarised): 34 s (bands at 53 k-points) and 41 s (bands at 36 k-points) on 16 vCPUs (Intel Xeon).", "r²SCAN+U single point with band energies (18 atoms, 32 k-points, bands at 15 k-points, spin-polarised): 69 s on 4 vCPUs (Intel Xeon).", "r²SCAN+U+SOC single point with band energies, 2 runs (18 atoms, 32 k-points): 75 s (bands at 15 k-points) and 6.5 min (with a search for the band edges over many further k-points) on 16 vCPUs (Intel Xeon).", "Together these used 4.5 vCPU-hours."]}}